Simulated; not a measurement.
{"formula": "Pd6Au3Sb", "space_group": "P2_1/m", "property": "Mössbauer parameters", "of": {"nucleus": "197Au"}, "method": {"name": "r²SCAN", "program": "dft", "known_error": "Those of linear gold(I) were 11 to 38% too small, and those of square-planar gold(III) up to 1.9 mm/s off, most of all where the measured one is near zero."}, "notes": ["Spin–orbit coupling is left out, which can move the gradients at and beside Au and Sb. In our tests it moved some heavy elements' by next to nothing, and Bi's in Bi₂Se₃ by over half."], "caution": "Some of these results are doubtful; see the notes after them.", "structure": {"cell": {"a": 8.744, "b": 4.1, "c": 9.141, "beta": 94.85}, "sites": [["Pd", "2e", 0.0446, 0.25, 0.4012], ["Pd", "2e", 0.2596, 0.25, 0.0025], ["Pd", "2e", 0.3376, 0.25, 0.3099], ["Pd", "2e", 0.453, 0.25, 0.5975], ["Pd", "2e", 0.6268, 0.25, 0.1791], ["Pd", "2e", 0.863, 0.25, 0.7965], ["Au", "2e", 0.1602, 0.25, 0.7014], ["Au", "2e", 0.75, 0.25, 0.4958], ["Au", "2e", 0.945, 0.25, 0.1], ["Sb", "2e", 0.5796, 0.25, 0.8655]], "relaxed_in": "r²SCAN", "starting_structure": "a calculated one from the Alexandria database"}, "values": {"sites": {"Au1": {"isomer_shift_mm_per_s": null, "quadrupole_splitting_mm_per_s": -0.3, "Vzz_1e21_V_per_m2": -2.57, "asymmetry": 0.76, "Vzz_axis": "at 53° to its shortest bond (to Pd)"}, "Au2": {"isomer_shift_mm_per_s": null, "quadrupole_splitting_mm_per_s": 0.32, "Vzz_1e21_V_per_m2": 2.93, "asymmetry": 0.31, "Vzz_axis": "towards a neighbouring Pd"}, "Au3": {"isomer_shift_mm_per_s": null, "quadrupole_splitting_mm_per_s": 0.23, "Vzz_1e21_V_per_m2": 2.12, "asymmetry": 0.28, "Vzz_axis": "along a"}}}, "ground_state": {"method": "r²SCAN", "program": "dft", "energy_above_hull_meV_per_atom": 14, "magnetic_order": "none"}, "notes_on_the_results": {"notes": ["The parameters are for atoms at rest. Velocities are for the γ ray of 77.3 keV. The splitting has the sign of eQVzz, for the ground level's tabulated quadrupole moment Q of +547 mb (Stone, IAEA, INDC(NDS)-0833, 2021). A site's number counts its element's sites in the structure's order.", "At Au1 the isomer shift comes out as +0.37 mm/s.", "At Au1, a coarser mesh of k-points changes the quadrupole splitting by 0.02 mm/s.", "At Au2 the isomer shift comes out as +0.73 mm/s.", "At Au2, a coarser mesh of k-points changes the quadrupole splitting by 0.02 mm/s.", "At Au3 the isomer shift comes out as +0.25 mm/s.", "By Löwdin's projections in the DFT code, Au1's d orbitals hold 9.75 electrons, and dxy + dx²−y² − (dxz + dyz)/2 − dz² is +0.01, with z along the axis of Vzz; Au2's d orbitals hold 9.73 electrons, and dxy + dx²−y² − (dxz + dyz)/2 − dz² is −0.01, with z along the axis of Vzz; Au3's d orbitals hold 9.75 electrons, and dxy + dx²−y² − (dxz + dyz)/2 − dz² is −0.01, with z along the axis of Vzz. These counts move charge from anions to cations, so they compare only between sites with like neighbours, and to about 0.03 electron. A positive imbalance makes Vzz more positive, but uneven p orbitals, which aren't counted, often outweigh it.", "The isomer shift is against a source in Pt, from the density at the nucleus by a straight line that is fitted to the measured shifts of 12 sites. It misses those by nearly a fifth of their range, so the shift isn't given as a value."]}, "run_times": {"this_property": ["r²SCAN single point with electric field gradients (20 atoms, 576 k-points): 51 s on 16 vCPUs (Intel Xeon).", "r²SCAN single point with electric field gradients on a coarser k-mesh as a check (20 atoms, 300 k-points): 54 s on 16 vCPUs (Intel Xeon).", "r²SCAN single point (20 atoms, 300 k-points): 87 s on 16 vCPUs (Intel Xeon).", "Together these used 51 vCPU-minutes."]}}